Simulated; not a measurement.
{"formula": "BaCdAsF", "space_group": "P4/nmm", "property": "orbital make-up of the electronic states", "method": {"name": "r²SCAN, with Löwdin's projections of the states", "program": "our DFT code", "known_error": "In our tests on 61 crystals, our DFT code and VASP agreed within 0.05 eV on a centre and 1 point on a share nine times in ten, but another choice of orbitals often changes a share by 10 to 60% of itself, and typically moves a centre by 0.1 eV, or by 0.3 for an early metal's d and 0.7 for a metal's p."}, "notes": ["Our DFT code projects the states on free atoms' orbitals, made orthogonal by Löwdin's method, and our own script averages over energy, so counts and shares are approximate.", "A shell's centre is the mean energy of the middle 80% of its filled states, over all its element's atoms, and its marks are the means around their 10% and 90% points. Its count includes its share of the bonds, so a formally empty shell has one too.", "What a shell has below the lowest energy that is counted, as in the 2s bands of N, O and F, is left out, so its count can be short.", "In our tests against measurement (in arXiv:1505.05245 and arXiv:2007.11150), r²SCAN put the d states of Zn and Cd 1.6 to 3.2 eV too high.", "Energies are from the valence-band top, and states are counted down to −12 eV, or −17 for Ba 5p, Cd 4d and As 4s. A shell may have gaps between its marks, so its centre is a mean and needn't be a level. Weight in a distant band can pull a mark far out, and the centre too.", "The shares of the highest filled and the lowest empty state are means over any states that are degenerate with them. Those within 0.3 eV can differ, since a flatter band nearby can outweigh that state.", "The empty d shell of Ba is projected on for the shares, and not for the counts.", "The d shell of Ba is wide enough to take in part of the neighbours' states, so its weight in the filled states can be too high.", "These states are calculated without spin–orbit coupling, which would split Ba 5p.", "The remaining notes are on the crystal's structure and ground state.", "The gap in r²SCAN is typically 20 to 30% too narrow, by our tests."], "caution": "Some of these results are doubtful; see the notes after them.", "values": {"filled_shells": {"Ba 5p": {"electrons_per_atom": 6.0, "centre_eV": -13.17, "lower_mark_eV": -13.4, "upper_mark_eV": -12.3}, "Cd 4d": {"electrons_per_atom": 10.0, "centre_eV": -8.77, "lower_mark_eV": -9.4, "upper_mark_eV": -8.3}, "As 4s": {"electrons_per_atom": 1.8, "centre_eV": -10.22, "lower_mark_eV": -11.1, "upper_mark_eV": -6.4}, "As 4p": {"electrons_per_atom": 4.7, "centre_eV": -1.92, "lower_mark_eV": -4.4, "upper_mark_eV": -0.6}, "F 2p": {"electrons_per_atom": 5.7, "centre_eV": -5.56, "lower_mark_eV": -5.8, "upper_mark_eV": -5.2}}, "shares_within_0.3_eV_of_the_valence_band_top_percent": {"As 4p": 85, "Ba 5d": 7, "Cd 4d": 3, "F 2p": 1, "the rest": 3}, "shares_within_0.3_eV_of_the_conduction_band_bottom_percent": {"Ba 5d": 24, "As 4p": 3, "Cd 4d": 1, "F 2p": 1, "the rest": 71}, "shares_of_the_highest_filled_state_percent": {"As 4p": 88, "Ba 5d": 6, "Cd 4d": 4, "F 2p": 1, "the rest": 2}, "shares_of_the_lowest_empty_state_percent": {"Ba 5d": 28, "Cd 4d": 1, "the rest": 72}}, "structure": {"origin_choice": 2, "cell": {"a": 4.426, "c": 9.58}, "sites": [["Ba", "2c", 0.25, 0.25, 0.3467], ["Cd", "2a", 0.75, 0.25, 0], ["As", "2c", 0.25, 0.25, 0.8237], ["F", "2b", 0.75, 0.25, 0.5]], "relaxed_in": "r²SCAN", "starting_structure": "a calculated one from the Materials Project"}, "ground_state": {"method": "r²SCAN", "program": "our DFT code", "energy_above_hull_meV_per_atom": 0, "magnetic_order": "none"}, "notes_on_the_results": {"notes": ["The highest energy at which Ba 5p holds most of the states is −12.92 eV, and the next band begins 1.80 eV above that.", "The rest of the states lies in shells that aren't named, such as most elements' outer s, or in no orbital, as between the atoms. At the conduction-band bottom it is so large that the named shells are a poor description. Most metals' empty p shells aren't projected on, so their neighbours' counts and shares take in part of that weight."]}, "run_times": {"this_property": ["Our DFT code, r²SCAN single point with density of states, 2 runs (8 atoms, 108 k-points, 1,014-point k-mesh for the density of states): 10 to 13 s each on 16 vCPUs (AMD EPYC).", "Of these, the runs added for the analysis of the shells (methods run: r²SCAN) used 2.7 vCPU-minutes.", "Of these, the runs added for the analysis of the band edges (methods run: r²SCAN) used 3.5 vCPU-minutes.", "A calculation may also rest on runs that weren't added for it."]}}